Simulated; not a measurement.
{"series": "Capture at the levels of Mg_Hf–Sr_Hf in monoclinic HfO₂", "what_changes": "the charge", "about": "These values are gathered from the members' own records, and the series may have further members that aren't given here. A pair of members is compared in the methods that have both. The methods disagree on it if two put it in opposite orders, each by more than any stated margin, and it's otherwise too close to tell if one is within that margin. Signs are counted likewise. A percentage is null where the mean size is within the margin. Agreement between methods doesn't show that they're right.", "quantities": [{"quantity": "the level above the valence band, in eV", "methods_and_checks": ["DFT, in supercells of 120 to 224 sites, with the screened hybrid HSE06, r²SCAN with 1/ε∞ of exact exchange (DD-r²SCAN), the middle-range hybrid HISS and plain r²SCAN. Each has its own band edges and its own curves, along the line between the two charges' minima. A small v is a vacancy. HSE06's levels passed their lab check, missing 55 measured ones, mostly in Si, Ge and GaN, by 0.13 eV on average (10% of the gap), while HISS's and r²SCAN's failed it. HSE06's differences within a host missed by 0.14 eV, nearly their own mean size, its only three in oxides were about 0.4 eV too shallow, and no gate oxide or silicon nitride was checked."], "members": [{"member": "(+1/0)", "HSE06": 0.71, "DD-r²SCAN": 1.16, "HISS": 1.16, "r²SCAN": 0.06}, {"member": "(-2/-3)", "note": "-3 is never the stable charge. Its own record has further notes.", "HSE06": 2.33, "DD-r²SCAN": 2.61, "HISS": 2.92, "r²SCAN": 1.34}], "agreement": {"margin": 0.03, "all methods": {"on_each_member's_sign": {"agree": 2, "disagree": 0}, "on_each_pair's_order": {"disagree": 0}}, "DD-r²SCAN against HSE06": {"on_each_member's_sign": {"agree": 2, "disagree": 0}, "on_each_pair's_order": {"disagree": 0}, "mean_difference": 0.365, "mean_absolute_difference_as_percent_of_the_mean_size": 24.0, "mean_absolute_difference_in_changes_between_members_as_percent_of_their_mean_size": 10.5}, "HISS against HSE06": {"on_each_member's_sign": {"agree": 2, "disagree": 0}, "on_each_pair's_order": {"disagree": 0}, "mean_difference": 0.52, "mean_absolute_difference_as_percent_of_the_mean_size": 34.2, "mean_absolute_difference_in_changes_between_members_as_percent_of_their_mean_size": 8.6}, "r²SCAN against HSE06": {"on_each_member's_sign": {"agree": 2, "disagree": 0}, "on_each_pair's_order": {"disagree": 0}, "mean_difference": -0.82, "mean_absolute_difference_as_percent_of_the_mean_size": 53.9, "mean_absolute_difference_in_changes_between_members_as_percent_of_their_mean_size": 21.0}}}, {"quantity": "the mean of the two charges' relaxation energies, in eV", "methods_and_checks": ["DFT, in supercells of 120 to 224 sites, with the screened hybrid HSE06, r²SCAN with 1/ε∞ of exact exchange (DD-r²SCAN), the middle-range hybrid HISS and plain r²SCAN. Each has its own band edges and its own curves, along the line between the two charges' minima. A small v is a vacancy. These missed their lab check: 20 in HSE06, mostly in GaN, were too large by 0.17 eV on average (53% of their mean), as an offset and not a factor, though changes within a host were good to 28%."], "members": [{"member": "(+1/0)", "note": "HSE06's, DD-r²SCAN's and r²SCAN's rest on an extended curve.", "HSE06": 1.42, "DD-r²SCAN": 1.5}, {"member": "(-2/-3)", "note": "-3 is never the stable charge. Its own record has further notes. HSE06's, HISS's and r²SCAN's rest on an extended curve.", "HSE06": 3.33, "DD-r²SCAN": 3.48, "HISS": 3.92, "r²SCAN": 2.65}]}, {"quantity": "the classical barrier to capturing an electron, in eV, where the level is in the gap and the curves give one under 2.5", "methods_and_checks": ["DFT, in supercells of 120 to 224 sites, with the screened hybrid HSE06, r²SCAN with 1/ε∞ of exact exchange (DD-r²SCAN), the middle-range hybrid HISS and plain r²SCAN. Each has its own band edges and its own curves, along the line between the two charges' minima. A small v is a vacancy. These missed their lab check: half of 16 in HSE06 were 0.12 to 2.3 eV where the measured activation energy is under 0.09, so a high one doesn't show that the real capture is slow."], "members": [{"member": "(+1/0)", "note": "r²SCAN's rests on an extended curve."}, {"member": "(-2/-3)", "note": "-3 is never the stable charge. Its own record has further notes. HSE06's, HISS's and r²SCAN's rest on an extended curve.", "HSE06": 0.04, "DD-r²SCAN": 0.01, "HISS": 0.06, "r²SCAN": 0.02}]}, {"quantity": "the classical barrier to capturing a hole, in eV, where the level is in the gap and the curves give one under 2.5", "methods_and_checks": ["DFT, in supercells of 120 to 224 sites, with the screened hybrid HSE06, r²SCAN with 1/ε∞ of exact exchange (DD-r²SCAN), the middle-range hybrid HISS and plain r²SCAN. Each has its own band edges and its own curves, along the line between the two charges' minima. A small v is a vacancy. These missed their lab check: half of 16 in HSE06 were 0.12 to 2.3 eV where the measured activation energy is under 0.09, so a high one doesn't show that the real capture is slow."], "members": [{"member": "(+1/0)", "note": "HSE06's, DD-r²SCAN's and r²SCAN's rest on an extended curve.", "HSE06": 0.06, "DD-r²SCAN": 0.01, "HISS": 0.01}, {"member": "(-2/-3)", "note": "-3 is never the stable charge. Its own record has further notes.", "HSE06": 0.02, "DD-r²SCAN": 0.0, "HISS": 0.02, "r²SCAN": 0.04}]}]}